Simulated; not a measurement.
{"formula": "NiCuAs6", "space_group": "C2/m", "property": "Bader charges", "method": {"name": "r²SCAN, with Bader's analysis of the density", "program": "our DFT code", "known_error": "In our tests on over 100 crystals, our DFT code's and VASP's mean charges of an element differed by 0.01 e in the median, and by about 0.3 e at most, in perchlorates, where our DFT code's match a calculation with all the electrons."}, "notes": ["Sites are numbered by element in the order of the structure's list, and are given only where an element's atoms differ by 0.05 e or more.", "A Bader charge is not an oxidation state: in a salt it's usually smaller, and in an alloy it also counts how the atoms share the space.", "Our own script averages the atoms' charges, and gives any maximum of the density on a bond between two like atoms of a non-metal or metalloid to those atoms.", "Electrons between the atoms, as in an electride, count as an atom's unless the density has a maximum there."], "values": {"mean_charges_e": {"Ni": 0.13, "Cu": 0.25, "As": -0.06}, "charges_of_unlike_sites_e": {"As1": -0.1, "As2": -0.03, "As3": -0.07, "As4": -0.06}, "mean_basin_volumes_Å3": {"Ni": 12.2, "Cu": 12.7, "As": 20.8}}, "structure": {"cell": {"a": 11.89, "b": 8.44, "c": 8.458, "beta": 134.64}, "sites": [["Ni", "4e", 0.25, 0.25, 0], ["Cu", "4f", 0.25, 0.25, 0.5], ["As", "4i", 0.1462, 0, 0.2903], ["As", "4i", 0.1475, 0, 0.9953], ["As", "8j", 0.0065, 0.3516, 0.6535], ["As", "8j", 0.1484, 0.3527, 0.1419]], "relaxed_in": "r²SCAN", "starting_structure": "a calculated one from the Alexandria database"}, "ground_state": {"method": "r²SCAN", "program": "our DFT code", "energy_above_hull_meV_per_atom": 44, "magnetic_order": "none"}, "run_times": {"this_property": ["Our DFT code, r²SCAN single point with Bader charges (16 atoms, 288 k-points): 29 s on 16 vCPUs (AMD EPYC)."]}}